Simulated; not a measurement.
{"material": "amorphous Si₆₄B₂₄Ca₁₂ oxynitride with 33% N", "family": "silicate glasses and oxynitrides", "design": {"base": "Si", "second": "B", "second_percent": 24, "third": "Ca", "third_percent": 12, "fourth": null, "fourth_percent": 0, "nitrogen": 33}, "nominal_atomic_percent": {"B": 9.56, "Ca": 4.78, "N": 19.86, "O": 40.31, "Si": 25.49}, "method": "One cell of this glass, which learned potentials quenched from the melt and DFT then relaxed. One cell's values scatter about the glass's. Springs kept the hot anions from pairing. So fast a quench leaves more disorder than a real glass has, and the composition may really crystallise or unmix. VASP then calculated the cells in r²SCAN+rVV10 at one k-point, without spin. A cell counts as relaxed if no force is over 0.15 eV/Å. A learned potential proposes how the ions follow a strain or a field, and directions in which it slides are pinned. That can leave one cell's modulus a fifth too high. The moduli are Voigt's averages, an upper bound. Neighbours are counted within 1.32 times the cation's usual distance to its three nearest anions, and their means are over the cations. The mean bond length averages each kind of bond's median. The formation energy is from the elements' crystals and molecules, whose runs had their own cutoff and k-meshes, with no correction. The electrons' responses are plain r²SCAN's. The spectrum is of independent electrons on a finer mesh, with the empty bands raised by HSE06's shift. Tauc's line is fitted where α is 30,000 to 200,000 per cm, and no gap is given where it ends well below the cells' lowest transitions. The index is at 633 nm, from ε∞ in a finite field, with that spectrum's dispersion.", "check_against_measurements": {"summary": "Against measurements on dense films and bulk glasses of oxides and oxynitrides, this method's mean error, and its root-mean-square error in a change, were: density 1% low and 5% (45 cases); Young's modulus 18% low and 21% (29 cases); index 1% high and 3% (34 cases); dielectric constant κ 3% low and 37% (76 cases); Tauc gap 13% low and 23% (31 cases, and 1 with no value). Over amorphous materials of all sorts, they were 1% high and 2% for 50 bond lengths, and 1% high and 13% for 53 coordination numbers. No formation energy or thermal conductivity was compared.", "properties": {"density": {"bar": "met", "least_change_taken_as_resolved": "12%"}, "Young's modulus": {"bar": "missed, with an error in a change of 21% (23% among films), against a bar of 11% and 64% for predicting no change", "least_change_taken_as_resolved": "26%"}, "refractive index": {"bar": "missed, with an error in a change of 4.1% among films, against a bar of 3.5% and 19% for predicting no change", "least_change_taken_as_resolved": "7%"}, "dielectric constant κ": {"bar": "missed, with an error in a change of 37% (45% among films), against a bar of 15% and 90% for predicting no change", "least_change_taken_as_resolved": "57%"}, "Tauc gap": {"bar": "missed, with an error in a change of 23%, against a bar of 9% and 39% for predicting no change", "least_change_taken_as_resolved": "26%"}, "mean bond length": {"bar": "missed, with an error in a change of 2.7% among films, against a bar of 2% and 22% for predicting no change", "least_change_taken_as_resolved": "4%"}, "mean coordination number": {"bar": "missed, with an error in a change of 13% (15% among films), against a bar of 10% and 69% for predicting no change", "least_change_taken_as_resolved": "17%"}}}, "caution": "Some of these results are doubtful; see the notes after them.", "atoms_in_the_cell": {"B": 10, "Ca": 4, "N": 20, "O": 41, "Si": 26}, "density_g_per_cm3": 2.642, "youngs_modulus_gpa": 114.357, "mean_coordination": 4.1, "mean_bond_length_angstrom": 1.754, "formation_energy_ev_per_atom": -2.223, "static_dielectric_constant": 6.708, "refractive_index": 1.703, "tauc_gap_ev": 5.553, "bulk_modulus_gpa": 89.007, "shear_modulus_gpa": 44.467, "electronic_dielectric_constant": 2.847, "hse06_gap_between_levels_at_gamma_ev": 5.25, "failures": [], "structure_from_the_learned_potential": {"cubic_cell_side_angstrom": 10.695, "positions_angstrom": {"B": [[7.541, 6.939, 4.984], [7.877, 9.177, 5.336], [2.865, 9.833, 5.04], [2.399, 3.892, 4.535], [6.945, 0.742, 1.28], [9.541, 7.894, 3.66], [0.927, 0.591, 4.063], [5.817, 2.115, 0.416], [8.808, 9.776, 7.521], [2.476, 0.487, 6.325]], "Ca": [[7.537, 4.174, 3.728], [5.48, 0.115, 7.221], [8.527, 2.501, 9.21], [9.564, 0.305, 1.887]], "N": [[1.882, 8.15, 1.92], [9.486, 4.033, 2.393], [6.969, 2.285, 4.874], [5.13, 3.317, 0.045], [10.431, 1.153, 10.549], [5.428, 6.051, 10.083], [2.32, 2.204, 9.945], [8.296, 5.862, 5.66], [1.48, 10.105, 9.257], [0.609, 1.938, 3.548], [3.396, 7.937, 9.681], [1.862, 0.221, 5.06], [1.267, 4.659, 3.977], [7.808, 4.829, 10.627], [0.471, 5.778, 6.433], [2.39, 1.444, 7.353], [4.115, 0.015, 9.079], [5.453, 0.956, 1.129], [7.059, 6.454, 8.086], [0.119, 7.41, 4.081]], "O": [[8.84, 4.337, 7.484], [6.076, 5.208, 1.973], [1.68, 8.068, 7.493], [3.088, 3.101, 3.643], [6.524, 6.381, 4.149], [3.238, 8.902, 4.203], [5.693, 9.047, 10.469], [7.498, 1.058, 2.617], [7.693, 9.227, 8.138], [10.0, 6.272, 0.874], [9.289, 6.623, 9.165], [9.991, 9.053, 10.489], [3.446, 10.124, 6.286], [1.436, 3.088, 1.425], [7.783, 7.648, 10.652], [3.027, 4.96, 10.263], [6.281, 4.254, 6.647], [8.335, 8.021, 4.328], [4.235, 6.965, 2.76], [0.962, 7.32, 9.814], [7.602, 10.176, 0.939], [4.751, 2.158, 6.299], [5.286, 8.595, 7.94], [4.263, 9.471, 1.962], [9.771, 3.755, 5.068], [2.483, 6.658, 5.399], [8.946, 9.577, 6.176], [10.356, 3.758, 10.437], [2.888, 0.972, 2.194], [9.65, 10.539, 8.277], [6.564, 7.971, 2.123], [2.701, 3.808, 5.875], [7.116, 10.19, 4.797], [9.68, 8.597, 2.488], [6.949, 8.064, 5.952], [3.164, 5.988, 7.955], [5.09, 0.59, 3.71], [7.228, 1.905, 0.324], [0.512, 10.22, 3.282], [6.99, 1.839, 7.616], [3.923, 3.473, 8.305]], "Si": [[0.774, 2.506, 0.018], [7.489, 5.229, 7.032], [2.09, 2.285, 2.651], [2.613, 0.728, 8.988], [10.55, 10.397, 9.679], [2.005, 6.559, 6.98], [3.396, 2.794, 6.954], [9.723, 4.966, 6.197], [6.891, 8.728, 0.732], [9.455, 4.704, 0.831], [10.145, 7.363, 10.331], [3.82, 6.237, 9.52], [5.806, 6.671, 2.702], [6.033, 4.809, 0.317], [4.545, 9.137, 9.39], [4.391, 0.348, 2.253], [3.339, 8.328, 2.64], [1.882, 8.425, 9.087], [6.675, 0.9, 4.035], [7.717, 6.328, 9.694], [0.658, 8.575, 2.85], [10.582, 3.6, 3.611], [3.56, 3.458, 9.901], [1.047, 6.154, 4.796], [6.352, 2.635, 6.37], [6.738, 8.009, 7.598]]}}, "structure_relaxed_by_dft": {"cubic_cell_side_angstrom": 10.674, "positions_angstrom": {"B": [[7.517, 6.911, 4.98], [7.873, 9.156, 5.303], [2.839, 9.8, 5.042], [2.408, 3.885, 4.521], [6.93, 0.75, 1.273], [9.515, 7.858, 3.631], [0.906, 0.58, 4.067], [5.805, 2.098, 0.392], [8.804, 9.78, 7.489], [2.458, 0.488, 6.321]], "Ca": [[7.51, 4.147, 3.73], [5.474, 0.099, 7.203], [8.539, 2.472, 9.18], [9.532, 0.306, 1.887]], "N": [[1.873, 8.167, 1.87], [9.451, 4.034, 2.392], [6.979, 2.271, 4.902], [5.118, 3.304, 0.039], [10.399, 1.166, 10.529], [5.425, 6.037, 10.062], [2.31, 2.213, 9.925], [8.276, 5.84, 5.657], [1.487, 10.1, 9.247], [0.602, 1.931, 3.54], [3.395, 7.933, 9.676], [1.826, 0.206, 5.074], [1.272, 4.643, 3.966], [7.791, 4.819, 10.605], [0.476, 5.763, 6.427], [2.375, 1.456, 7.343], [4.124, 0.036, 9.07], [5.442, 0.959, 1.129], [7.049, 6.45, 8.07], [0.118, 7.375, 4.041]], "O": [[8.818, 4.316, 7.488], [6.06, 5.178, 1.974], [1.669, 8.071, 7.478], [3.09, 3.084, 3.625], [6.491, 6.348, 4.157], [3.214, 8.886, 4.184], [5.699, 9.025, 10.453], [7.486, 1.107, 2.608], [7.684, 9.231, 8.101], [9.98, 6.27, 0.879], [9.285, 6.604, 9.141], [9.966, 9.048, 10.455], [3.444, 10.106, 6.28], [1.428, 3.079, 1.427], [7.793, 7.644, 10.626], [3.014, 4.962, 10.253], [6.254, 4.232, 6.67], [8.319, 7.987, 4.318], [4.207, 6.935, 2.755], [0.964, 7.315, 9.799], [7.592, 10.148, 0.974], [4.745, 2.13, 6.305], [5.275, 8.588, 7.936], [4.284, 9.438, 1.966], [9.752, 3.752, 5.057], [2.481, 6.654, 5.386], [8.946, 9.567, 6.143], [10.339, 3.768, 10.411], [2.873, 0.942, 2.189], [9.635, 10.553, 8.251], [6.561, 7.92, 2.122], [2.729, 3.815, 5.856], [7.112, 10.162, 4.752], [9.643, 8.579, 2.458], [6.935, 8.045, 5.937], [3.161, 5.991, 7.942], [5.085, 0.608, 3.703], [7.225, 1.883, 0.285], [0.487, 10.189, 3.284], [6.972, 1.817, 7.641], [3.915, 3.475, 8.292]], "Si": [[0.77, 2.514, 0.016], [7.465, 5.212, 7.03], [2.082, 2.261, 2.643], [2.619, 0.741, 8.974], [10.534, 10.392, 9.657], [1.998, 6.559, 6.97], [3.39, 2.792, 6.942], [9.705, 4.95, 6.202], [6.888, 8.702, 0.744], [9.429, 4.704, 0.83], [10.126, 7.359, 10.313], [3.816, 6.239, 9.509], [5.778, 6.638, 2.707], [6.023, 4.793, 0.314], [4.54, 9.136, 9.39], [4.386, 0.339, 2.249], [3.32, 8.309, 2.619], [1.884, 8.422, 9.075], [6.672, 0.908, 4.03], [7.709, 6.313, 9.674], [0.651, 8.556, 2.823], [10.562, 3.598, 3.596], [3.554, 3.461, 9.887], [1.047, 6.137, 4.781], [6.343, 2.616, 6.388], [6.722, 8.003, 7.586]]}}, "notes_on_the_results": {"known_limit": "Over the 6 cells of amorphous Si₆₄B₂₄Ca₁₂ oxynitride with 33% N, 12 of the 58 B atoms have only two neighbours. The learned potential's fast quench often leaves such atoms, so boron's coordination here, and the properties that depend on it, needn't be a real glass's."}, "run_times": ["melt and quench on the learned potential PET-MAD-S 1.6 (with VASP's single points, to correct its pressure), 6 runs (98 to 103 atoms): 3,402 to 5,025 s each on 4 vCPUs (Intel Xeon).", "r²SCAN+rVV10 relaxation in VASP, 6 runs (98 to 103 atoms): 235 to 586 s each on 16 vCPUs (AMD EPYC, Intel Xeon).", "r²SCAN response to a field in VASP, 4 runs (98 to 101 atoms): 645 to 1,415 s each on 16 vCPUs (AMD EPYC, Intel Xeon).", "r²SCAN response to a field in VASP (again, by damped steps, as the Born charges had missed their sum rule) (100 atoms): 1,107 s on 16 vCPUs (AMD EPYC).", "r²SCAN+rVV10 force constants in VASP, 4 runs (98 to 101 atoms): 342 to 637 s each on 16 vCPUs (AMD EPYC, Intel Xeon).", "r²SCAN+rVV10 elastic constants in VASP, 6 runs (98 to 103 atoms): 366 to 1,082 s each on 16 vCPUs (AMD EPYC, Intel Xeon).", "HSE06 levels in VASP, 4 runs (98 to 101 atoms): 55 to 154 s each on 16 vCPUs (AMD EPYC).", "r²SCAN optical spectrum in VASP, 4 runs (98 to 101 atoms): 288 to 337 s each on 16 vCPUs (AMD EPYC, Intel Xeon)."]}